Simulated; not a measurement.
{"formula": "MgPd2Cu", "space_group": "Fm-3m", "property": "surface energy and work function", "of": {"face": "(1 1 1)", "termination": "half a plane of Mg, with Pd at 0.88 Å beneath it as cut"}, "method": {"name": "r²SCAN on a slab", "program": "dft", "known_error": "In our r²SCAN tests, work functions were 0.2 eV too low on average and up to 0.7 (37 faces of 16 crystals), and five elements' mean surface energies within 21% of measurement; compounds' are untested."}, "notes": ["The surface stress is rough: in our test on one face of a metal, it went from 0.8 to 1.9 N/m with the mesh and the thickness.", "The cut leaves half of one plane on each side, and a face that ends in a whole plane can have very different values.", "The cut breaks 24.8 Mg–Pd (2.64 Å), 18.6 Mg–Cu (3.05 Å), 18.6 Pd–Pd (3.05 Å) and 12.4 Pd–Cu (2.64 Å) bonds per nm², for the two new faces together.", "The slab is bare and stoichiometric. A learned potential (PET-OMat) chose its cut and starting positions, from which r²SCAN relaxed it. A reconstruction may have been missed, and no other thickness was tried."], "values": {"surface_energy_J_per_m2": 1.71, "work_function_eV": 3.74, "tensile_surface_stress_averaged_over_directions_N_per_m": 1.6, "outer_atoms_move_out_from_slab_middle_A": {"Mg": -0.12}}, "structure": {"cell": {"a": 6.104}, "sites": [["Mg", "4a", 0, 0, 0], ["Pd", "8c", 0.25, 0.25, 0.25], ["Cu", "4b", 0.5, 0.5, 0.5]], "relaxed_in": "r²SCAN", "starting_structure": "a calculated one from the Open Quantum Materials Database", "slab": {"atoms": 32, "thickness_A": 14.1, "surface_cell": {"a": 4.32, "b": 7.48, "gamma": 90.0}}}, "ground_state": {"method": "r²SCAN", "program": "dft", "energy_above_hull_meV_per_atom": 0, "magnetic_order": "none"}, "notes_on_the_results": {"notes": ["Another cut of this face gives 1.73 J/m², as the mean of its two sides.", "Another cut of this face gives 1.72 J/m², as the mean of its two sides."]}, "run_times": {"this_property": ["The learned potential PET-OMat, first guess at the structure, which DFT may not use (4 atoms): 9 s on 4 vCPUs (AMD EPYC).", "The learned potential PET-OMat, screening and relaxations of candidate slabs, 3 runs (at most 112 atoms): from 22 s (1 face) to 82 s (8 faces) on 16 vCPUs, summing to 2.3 min.", "r²SCAN relaxation in a fixed cell, 6 runs (cell with vacuum, 4 steps): from 13 s (16 atoms, 81 k-points) to 48 s (32 atoms, 45 k-points) on 16 vCPUs, summing to 3.0 min.", "r²SCAN single point, 6 runs: from 22 s (20 atoms, 169 k-points, cell with vacuum) to 73 s (32 atoms, 104 k-points, cell with vacuum) on 16 vCPUs, summing to 4.4 min.", "r²SCAN single point, 5 runs: from 68 s (4 atoms, 3,211 k-points) to 2.4 min (4 atoms, 3,627 k-points) on 4 vCPUs (Intel Xeon), summing to 8.0 min.", "Together these used 3.1 vCPU-hours.", "These runs were for 6 cuts of its faces together."]}}